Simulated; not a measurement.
{"title": "Selective deposition: HfCl₄ [hafnium tetrachloride] on a layer of the inhibitor SiMe₂(NMe₂)₂ [bis(dimethylamino)dimethylsilane] on bare Mo(110)", "layer": {"each_molecule_binds_by": "SiMe₂(NMe₂)₂ → SiC₆H₁₇N₂* + ½ H₂", "molecules_in_the_full_cell": 3, "molecules_per_nm2": 2.0, "note": "The layer is taken as given here, whether or not it would form and last at a process's temperature."}, "notation": "A star marks what is bound to the surface, and an inhibitor's group is written as its formula in square brackets.", "series": [{"series": "Selective deposition: HfCl₄ [hafnium tetrachloride] on a layer of SiMe₂(NMe₂)₂ [bis(dimethylamino)dimethylsilane] on each surface", "what_changes": "the surface"}, {"series": "Selective deposition: each precursor on a layer of SiMe₂(NMe₂)₂ [bis(dimethylamino)dimethylsilane] on bare Mo(110)", "what_changes": "the precursor"}, {"series": "Selective deposition: HfCl₄ [hafnium tetrachloride] on a layer of each inhibitor on bare Mo(110)", "what_changes": "the inhibitor"}], "method": {"slab": "The slab was cut from the bulk crystal, with 4 atomic layers. The lowest 2 are held at the bulk's places. Its pattern was then repeated in a wider cell. Learned potentials proposed the layer's packing. For this record DFT relaxed all but the 44 held atoms of the slab's 166 (Mo₈₈Si₃C₁₈H₅₁N₆), in a periodic cell of 12.96 by 13.34 Å at 117° (1.54 nm²) that is 30 Å high. Those atoms and that height are the full layer's.", "dft": "Plane-wave PAW DFT, with a cutoff of 510 eV (around which the plane waves fade out), a 2×2 mesh of k-points shifted from Γ by 0.5 and 0.5 of a step, Gaussian smearing of 0.2 eV and a dipole correction. Each gas is one molecule in a box, at the same cutoff. Structures were converged on r²SCAN+rVV10's own forces, to 0.05 eV/Å, or at worst 0.1, unless a doubt says otherwise, by our optimiser, in which a learned potential only chooses the next point. Each energy is then a single point with a search for lower electronic states, magnetic ones included. The values in optB88-vdW and rev-vdW-DF2 are such single points on r²SCAN+rVV10's structures, and not those methods' own minima or saddles.", "search": "The structures were proposed by the potential PET-MAD (PET-MAD-S 1.6, learned from r²SCAN without spin), with D3(BJ) added. For binding, the whole precursor was dropped on the layer from up to 32 starts, and the lowest were briefly annealed with the layer. A reaction's own start counts as bound too, unless the potential's way in to it has a hump that would hinder it. A lower start behind such a hump is noted, or listed as a reaction if it binds by over 1.8 eV. Each search's energies count from the lowest, in DFT, of a few forms of the layer alone, among them any lower one that it had itself made. These reactions were searched, unless a note says otherwise: the sort that is fastest on the clean face and up to two others, at the roomiest places that the layer leaves, and the likeliest of a few sorts of attack on the inhibitor. For each, the precursor was lowered into the layer from up to 32 starts, held with its bonds half made, and annealed. The lowest structures were climbed to saddles, or scanned along those bonds. Where the top was low, the precursor was also drawn back out by stages, to look for a higher point on its way in. DFT then converged the best path's top and its products, but didn't follow the path between them. A saddle has a negative curvature in DFT along the reacting bonds, and may have soft unstable motions besides. Where none was reached, the top is a structure that springs held, without the springs' energy, which can lie above or below the true saddle. Where the way in has a top too, the values are for the one whose free energy at 500 K is estimated to be higher, and each rate takes whichever is higher by its own method and temperature. A second learned potential also annealed some of the best structures, and its structure is used where DFT found that clearly lower. A lower pose or path, or another reaction altogether, may exist.", "states": "All of these are r²SCAN+rVV10's, unless a key names another method. An atom's number is its place in the cell, and a bonded neighbour is any atom within about 1.3 times the sum of the covalent radii, which at a saddle can be a mere contact. Energies count from the surface before the step, with any arriving gas far away. The dipole is the whole cell's, and is positive where its positive end is on top. The room above a site is the mean distance to the inhibitors' nearest heavy atom from points 1.5, 3 and 4.5 Å above it, each counted up to 6 Å. Positions are those of the precursor and the atoms that hold it, with the vacuum along +z.", "rates": "Rates are by transition-state theory, from each named method's energies on r²SCAN+rVV10's structures, with a value for each temperature. The spread is the range of the methods' logarithms. rev-vdW-DF2 and optB88-vdW are close kin, so their agreement shows little. Gases are ideal, with their translation, rigid rotation, symmetry number and spin. Vibrations from the clean face are r²SCAN+rVV10's harmonic ones for the same sort of state without the inhibitor, so they leave out any entropy that crowding takes. Estimated vibrations come from a rule of ours, which turns a gas's rigid motions into soft vibrations and is fitted to calculated ones, so their prefactors are only typical ones. On 919 calculated states, most of them outside that fit, it misses the free energy's thermal part by 12% on average (about 13-fold in a rate at 280 °C), and by far more with bulky ligands, so it's shifted to match a like calculated state where there is one. Every site is taken to cover 0.2 nm², to match the calculated one, to ignore its neighbours and to trap each molecule that strikes it while it's empty. Desorption follows from that by detailed balance. “At once” marks a constant over kT/h, about 10¹³ s⁻¹, where this theory fails and no spread is given. A reaction's rate is how fast an unreacted site is converted for good, if that were its only reaction. A product can fall back until its by-product leaves, or until a further step uses it up, which is assumed to take a second. Only the time that a site spends unreacted is counted, so a rate can exceed that step's. The rate includes the wait for a molecule, so it can't exceed the collisions, and methods that all reach that limit may still differ on the barrier. Tunnelling, other conformers and a weakly bound molecule's free gliding are left out, so the spread isn't the whole error. These are single steps on an ideal face, and not rates of growth."}, "known_errors": ["This method's transition states missed our check against measurements: r²SCAN+rVV10 put 18 of 19, mostly of small molecules on silicon and metals, lower against the gas than experiments do, and was off by 0.38 eV on average (76% of their mean size, or 3.7 decades in a rate at 250 °C), and rev-vdW-DF2 by 0.30 eV (59%). A second check judged r²SCAN+rVV10's mean errors by pass marks that we fixed beforehand. Its measurements are mostly of small molecules, and its desorptions mostly of weakly bound ones, near 200 K. The 55 free-energy barriers to desorption from metals were 22% off, mostly too high, which passes, but is no better than guessing one value for all (rev-vdW-DF2 was 30% off, mostly too low, and misses). Without Au and Ag r²SCAN+rVV10's error is 32%, which would miss. The 31 on bare oxides and graphite were 18% off, which passes (rev-vdW-DF2 was 29% off, and misses). The 20 prefactors of desorption were 1.5 decades off, mostly too high, which only just passes, but is no better than guessing one value for all. The 16 free-energy barriers to a first reaction on metals were 26% off, mostly too low, which misses (rev-vdW-DF2 was 26% off, mostly too low, and misses). The 14 free-energy barriers to a layer's decomposition on metals were 51% off, mostly too high, which misses, and is no better than guessing one value for all (rev-vdW-DF2 was 50% off, and misses). The worst was four times too high, in a perfect layer that left its fragments no free site, and 3 more layers gave no value. The 10 chances that a precursor reacts at a collision were 4.2 decades off, too high in 8, which misses, and is no better than guessing one value for all (rev-vdW-DF2 was 4.0 decades off, too high in 8, and misses). About half of those references are our estimates from the dose that saturates a face, whereas the calculation is for its best site. The 12 chances that H₂ or CH₄ reacts at a collision with a metal were 1.6 decades off, too high in 12, which passes (rev-vdW-DF2 was 1.0 decades off, too high in 10, and passes). The 43 full layers' densities were 27% off, which misses. On metals the outcome was right for 42 of 43 molecules that react on heating, and 18 of 27 that leave whole, which misses. Another 5 of its slowest cases hadn't ended. No rate was checked for a precursor of Mo, Ru or Hf, on a native oxide, or for any precursor on a layer.", "The layer is one packing in a small periodic cell, on an ideal slab, and a missing molecule repeats in every cell. A real layer has a range of gaps, and boundaries and dirt, and can spread aside to make room. A co-reactant can also change it, as by hydrolysing a silane's remaining ligands. So these numbers don't say whether a real film grows. No barrier in a layer has been checked against a measurement.", "Forty cases on layers were searched again, from another seed and with twice the effort. In r²SCAN+rVV10, 76 bound states moved by 0.06 eV on average (5% of the binding), and three were lower by 0.2 to 0.9 eV. 126 reactions' tops moved by 0.15 eV (13% of their mean distance from the gas's level): 12 were lower by 0.2 to 1.3 eV, and 14 higher by 0.2 to 1.0. So the fastest rate at 250 °C moved over a hundredfold on 17 of 75 faces. Both searches share their potentials and their rules for sites, and can miss the same path.", "Outside the rates, energies are electronic ones, extrapolated to no smearing, with no zero-point, thermal or entropy terms and no spin–orbit coupling. They hold for this slab and coverage, and the slab's size wasn't varied for this case.", "These are calculated steps on ideal slabs, and no forecast of whether or where a film grows, even where the methods agree. A rule that we built on such steps called 22 of 50 published cases of selective deposition rightly (44%), where always saying “no selectivity” gets 25."], "on_the_full_layer": {"the_layer_alone": {"room_above_the_roomiest_site_Å": 2.1, "work_function_eV": 2.4, "dipole_e_Å": 2.09}, "binding": {"doubts": ["Some of these results are doubtful; see the notes after them."], "value": {"quantity": "adsorption energy of the whole precursor, which is negative where it binds", "eV": {"r²SCAN+rVV10": -0.52, "optB88-vdW": -0.64, "rev-vdW-DF2": -0.45}, "agreement": "The slab's 3 methods with dispersion agree on the sign, and span 0.19 eV, or 37% of r²SCAN+rVV10's value."}, "held_by": "no bond or hydrogen bond, going by distances", "shortest_distances_Å": {"its Hf to an inhibitor's H": 2.97}, "height_of_its_Hf_above_the_undisturbed_layer's_highest_heavy_atom_Å": 1.6, "bader_charge_of_the_bound_molecule_e": -0.16, "notes_on_the_results": {"doubts": ["The whole precursor also has a lower state between the inhibitors. In r²SCAN+rVV10 it lies at -1.73 eV from the gas, and a held structure on that way in at +0.08. The rates don't wait in it, and so may be too high where it's cool."]}}, "reactions": [{"sort": "scission of its Hf–Cl bond", "equation": "HfCl₄ → HfCl₃* + Cl*"}, {"sort": "an attack at the N that anchors the inhibitor, with a ligand going to the face's Mo", "equation": "[C₆H₁₇N₂Si]* + HfCl₄ → Cl* + [C₆H₁₇N₂Si]HfCl₃*", "outcome": "DFT converged a saddle. On the way in between the inhibitors, the potential found no hump that lay above both its own top of the reaction and a level 1.1 eV under the gas.", "doubts": ["Some of these results are doubtful; see the notes after them."], "values": [{"quantity": "energy of the saddle, from the layer and the gas apart", "eV": {"r²SCAN+rVV10": 0.22, "optB88-vdW": 0.2, "rev-vdW-DF2": 0.38}, "agreement": "The slab's 3 methods with dispersion agree on the sign, and span 0.18 eV, or 82% of r²SCAN+rVV10's value."}, {"quantity": "barrier, from the bound precursor to the saddle", "eV": {"r²SCAN+rVV10": 0.73, "optB88-vdW": 0.84, "rev-vdW-DF2": 0.83}, "agreement": "The slab's 3 methods with dispersion span 0.11 eV, or 15% of r²SCAN+rVV10's value."}, {"quantity": "reaction energy with all the products on the surface, from the layer and the gas apart", "eV": {"r²SCAN+rVV10": -0.96, "optB88-vdW": -0.96, "rev-vdW-DF2": -0.79}, "agreement": "The slab's 3 methods with dispersion agree on the sign, and span 0.17 eV, or 18% of r²SCAN+rVV10's value."}], "states": [{"state": "the reaction's top", "energy_eV": 0.22, "lengths_Å": {"Hf167–N150": 2.19, "Hf167–Cl168": 3.19, "Cl168–Mo81": 2.63}, "height_of_its_Hf_above_the_undisturbed_layer's_highest_heavy_atom_Å": -0.1, "bonded_neighbours_Å": {"Mo81": "10 Mo at 2.61 to 3.13, Cl168 2.63", "N150": "C151 1.48, C149 1.49, Si141 1.85, Hf167 2.19", "Hf167": "N150 2.19, H155 2.21, H153 2.28, Cl169 2.33, Cl170 2.34, Cl171 2.35, C151 2.57, C149 2.64", "Cl168": "Mo81 2.63, Mo80 2.64, Mo85 2.82"}, "bader_charges_e": {"Mo81": 0.12, "N150": -1.45, "Hf167": 2.33, "Cl168": -0.74}, "work_function_eV": 2.92, "dipole_e_Å": 1.63}, {"state": "the products on the surface", "energy_eV": -0.96, "lengths_Å": {"Hf167–N150": 2.3, "Hf167–Cl168": 6.04, "Cl168–Mo81": 2.65}, "height_of_its_Hf_above_the_undisturbed_layer's_highest_heavy_atom_Å": 1.4, "bonded_neighbours_Å": {"Mo81": "10 Mo at 2.62 to 3.12, Cl168 2.65", "N150": "C149 1.48, C151 1.48, Si141 1.85, Hf167 2.30", "Hf167": "N159 2.26, N150 2.30, Cl169 2.33, Cl171 2.35, Cl170 2.36", "Cl168": "Mo80 2.54, Mo81 2.65, Mo85 2.67"}, "bader_charges_e": {"Mo81": 0.14, "N150": -1.49, "Hf167": 2.35, "Cl168": -0.72}, "work_function_eV": 3.1, "dipole_e_Å": 1.49}], "notes_on_the_results": {"doubts": ["Its saddle wasn't followed down to the reactants and the products."]}}], "rates": {"celsius": [150, 250, 350], "gas_pressure_Pa": 10, "log10_collisions_with_a_site_per_second": [4.2, 4.1, 4.1], "the_whole_molecule": {"vibrations": "estimated", "entropy_of_adsorption_J_per_mol_K_at_250_C_and_1_bar": -164, "desorption": {"log10_prefactor_per_second_at_250_C": 16.5, "arrhenius_activation_energy_eV_at_250_C": {"r²SCAN+rVV10": 0.4, "optB88-vdW": 0.53}, "log10_rate_constant_per_second": {"r²SCAN+rVV10": [11.6, 12.6, "at once"], "rev-vdW-DF2": [12.5, "at once", "at once"], "optB88-vdW": [10.2, 11.4, 12.2], "spread": [2.3, null, null]}}, "log10_share_of_sites_taken_if_it_did_not_react": {"r²SCAN+rVV10": [-7.5, -8.5, -9.1], "rev-vdW-DF2": [-8.3, -9.2, -9.7], "optB88-vdW": [-6.0, -7.3, -8.1], "spread": [2.3, 1.9, 1.6]}}, "reactions": [{"equation": "HfCl₄ → HfCl₃* + Cl*"}, {"equation": "[C₆H₁₇N₂Si]* + HfCl₄ → Cl* + [C₆H₁₇N₂Si]HfCl₃*, where the inhibitor's group is in square brackets", "note": "By r²SCAN+rVV10 at 250 °C its product mostly falls back, so its rate rests on the assumed further step, and would be higher if that is quicker.", "vibrations": "estimated", "over_its_transition_state_from_the_bound_molecule": {"log10_prefactor_per_second_at_250_C": 12.5, "log10_rate_constant_per_second": {"r²SCAN+rVV10": [3.3, 5.0, 6.2], "rev-vdW-DF2": [2.1, 4.1, 5.5], "optB88-vdW": [2.0, 4.0, 5.3], "spread": [1.3, 1.0, 0.9]}}, "log10_rate_per_site_per_second_if_it_were_the_only_reaction": {"r²SCAN+rVV10": [-4.2, -4.8, -6.1], "rev-vdW-DF2": [-6.2, -6.4, -7.5], "optB88-vdW": [-4.1, -4.8, -6.2], "spread": [2.1, 1.6, 1.4]}}]}}, "on_the_layer_with_one_molecule_missing": {"the_layer_alone": {"room_above_the_roomiest_site_Å": 4.3, "work_function_eV": 2.73, "dipole_e_Å": 1.81}, "binding": {"value": {"quantity": "adsorption energy of the whole precursor, which is negative where it binds", "eV": {"r²SCAN+rVV10": -2.98, "optB88-vdW": -2.74, "rev-vdW-DF2": -2.64}, "agreement": "The slab's 3 methods with dispersion agree on the sign, and span 0.34 eV, or 11% of r²SCAN+rVV10's value."}, "held_by": "bonding of its Hf to the face's Mo and bonding of its Cl to the face's Mo", "shortest_distances_Å": {"its Cl to the face's Mo": 2.62, "its Hf to the face's Mo": 2.83}, "height_of_its_Hf_above_the_undisturbed_layer's_highest_heavy_atom_Å": -2.2, "bader_charge_of_the_bound_molecule_e": -0.9}, "reactions": [{"sort": "scission of its Hf–Cl bond", "equation": "HfCl₄ → HfCl₃* + Cl*", "outcome": "Its products didn't keep their bonds as DFT relaxed them."}], "not_searched": ["No further reaction was searched, since in the learned potential the precursor reacts freely with the face itself."], "rates": {"celsius": [150, 250, 350], "gas_pressure_Pa": 10, "log10_collisions_with_a_site_per_second": [4.2, 4.1, 4.1], "the_whole_molecule": {"vibrations": "estimated", "entropy_of_adsorption_J_per_mol_K_at_250_C_and_1_bar": -177, "desorption": {"log10_prefactor_per_second_at_250_C": 17.1, "arrhenius_activation_energy_eV_at_250_C": {"r²SCAN+rVV10": 2.87, "rev-vdW-DF2": 2.54, "optB88-vdW": 2.64}, "log10_rate_constant_per_second": {"r²SCAN+rVV10": [-17.1, -10.6, -6.1], "rev-vdW-DF2": [-13.1, -7.3, -3.4], "optB88-vdW": [-14.3, -8.3, -4.2], "spread": [4.0, 3.3, 2.7]}}, "log10_share_of_sites_taken_if_it_did_not_react": {"r²SCAN+rVV10": [0.0, 0.0, 0.0], "rev-vdW-DF2": [0.0, 0.0, 0.0], "optB88-vdW": [0.0, 0.0, 0.0], "spread": [0.0, 0.0, 0.0]}}}, "notes_on_the_results": {"doubts": ["No reaction with lasting products was found, which doesn't show that there is none."]}}, "run_times": ["annealing of the layer with the learned potential PET-MAD and D3(BJ), 2 runs (140 to 166 atoms): 436 to 568 s each on 16 vCPUs (AMD EPYC).", "search for the precursor's poses on the layer with the learned potential PET-MAD and D3(BJ), 2 runs (145 to 171 atoms): 505 to 526 s each on 16 vCPUs (AMD EPYC, Intel Xeon).", "search for the precursor's reaction in the layer with the learned potential PET-MAD and D3(BJ), 3 runs (145 to 171 atoms): 1,236 to 3,459 s each on 16 vCPUs (AMD EPYC).", "r²SCAN+rVV10 relaxation of a molecule in the DFT code, with the learned potential PET-MAD choosing the steps (5 atoms): 25 s on 8 vCPUs (AMD EPYC).", "r²SCAN+rVV10 single point of a molecule in the DFT code, with a search for lower electronic states (5 atoms): 30 s on 8 vCPUs (AMD EPYC).", "r²SCAN+rVV10 relaxation, with the learned potential PET-MAD choosing the steps, 13 runs (140 to 171 atoms): 88 to 913 s each on 16 vCPUs (AMD EPYC, Intel Xeon).", "anneals by molecular dynamics, and relaxations with a learned potential, and not DFT, 6 runs (145 to 171 atoms): 72 to 234 s each on one shared H100.", "r²SCAN+rVV10 single point, with a search for lower electronic states, 10 runs (140 to 171 atoms): 1,075 to 2,842 s each on 16 vCPUs (AMD EPYC, Intel Xeon).", "r²SCAN+rVV10 held relaxation, with the learned potential PET-MAD choosing the steps (171 atoms): 1,062 s on 16 vCPUs (Intel Xeon).", "r²SCAN+rVV10 search for a saddle in the DFT code, with the learned potential PET-MAD choosing the steps, 3 runs (171 atoms): 523 to 958 s each on 16 vCPUs (AMD EPYC, Intel Xeon).", "rev-vdW-DF2 single point, with a search for lower electronic states, 10 runs (140 to 171 atoms): 611 to 2,204 s each on 16 vCPUs (AMD EPYC, Intel Xeon).", "optB88-vdW single point, with a search for lower electronic states, 10 runs (140 to 171 atoms): 553 to 3,969 s each on 16 vCPUs (AMD EPYC, Intel Xeon).", "rev-vdW-DF2 single point of a molecule in the DFT code, with a search for lower electronic states (5 atoms): 24 s on 8 vCPUs (AMD EPYC).", "optB88-vdW single point of a molecule in the DFT code, with a search for lower electronic states (5 atoms): 24 s on 8 vCPUs (AMD EPYC)."]}